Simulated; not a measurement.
{"formula": "SrMgAsF", "space_group": "P4/nmm", "property": "band gap under pressure", "method": {"name": "r²SCAN, from cells of slightly less and more volume with the shape and atoms relaxed, at 0 K", "program": "dft", "known_error": "In our tests of r²SCAN on nine mostly stiff crystals without moments, the gap's dE/d ln V was on average 1.0 eV from the measured one and its dE/dP 7 meV per GPa, though a soft crystal's error per GPa can be many times that."}, "notes": ["The remaining notes are on the crystal's structure and ground state.", "The gap in r²SCAN is typically 20 to 30% too narrow, by our tests."], "caution": "Some of these results are doubtful; see the notes after them.", "structure": {"origin_choice": 2, "cell": {"a": 4.261, "c": 9.153}, "sites": [["Sr", "2c", 0.25, 0.25, 0.3567], ["Mg", "2a", 0.75, 0.25, 0], ["As", "2c", 0.25, 0.25, 0.8263], ["F", "2b", 0.75, 0.25, 0.5]], "relaxed_in": "r²SCAN", "starting_structure": "a calculated one, made by putting other elements into a structure from the Materials Project or the Crystallography Open Database and relaxing it with the learned potential PET-OMat"}, "values": {"gap_slope_with_pressure_meV_per_GPa": -3.0, "gap_slope_with_log_volume_eV": 0.16, "least_direct_gap_slope_with_log_volume_eV": 0.18, "hydrostatic_bulk_modulus_GPa": 52.0}, "ground_state": {"method": "r²SCAN", "program": "dft", "energy_above_hull_meV_per_atom": 19, "band_gap_eV": 1.94, "magnetic_order": "none"}, "notes_on_the_results": {"notes": ["With 2% less and more volume (steps of 0.02 in ln V), and the shape and atoms relaxed, the pressure changes by +1.08 and −1.00 GPa, which is a bulk modulus of 52.0 GPa. Each 1% of volume changes a by 0.27% and c by 0.45%.", "The r²SCAN gap changes by −4 meV when squeezed and by +2 meV when stretched, so dE/d ln V is 0.16 eV and dE/dP is −3.0 meV per GPa.", "The least direct gap changes by −4 meV when squeezed and by +3 meV when stretched, so its dE/d ln V is 0.18 eV and its dE/dP is −3.5 meV per GPa.", "A slope of under 1 eV in the volume is within the method's error, so even its sign is unsure."]}, "run_times": {"this_property": ["r²SCAN relaxation in a fixed cell, 5 runs (8 atoms, 216 k-points): from 11 s (1 step) to 17 s (3 steps) on 4 vCPUs (AMD EPYC), summing to 67 s.", "r²SCAN single point with band energies, 3 runs (8 atoms, 64 k-points): from 8 s (bands at 31 k-points) to 12 s (bands at 30 k-points) on 4 vCPUs, summing to 31 s.", "Together these used 6.5 vCPU-minutes."]}}